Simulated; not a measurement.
{"formula": "Gd2CuO4", "space_group": "Cmce", "property": "Mössbauer parameters", "of": {"nucleus": "155Gd"}, "method": {"name": "r²SCAN", "program": "dft", "known_error": "In our tests its isomer shifts missed 17 measured ones by 0.02 mm/s on average, of a range of 0.7."}, "notes": ["The parameters are for atoms at rest. Velocities are for the γ ray of 86.5 keV. The coupling is eQVzz, for the ground level's tabulated quadrupole moment Q of +1270 mb (Stone, IAEA, INDC(NDS)-0833, 2021).", "The isomer shift is against a source in SmPd₃, from the density at the nucleus by a straight line that is fitted to the measured shifts of 17 sites. Thirteen of those sites are in closely related silicides, and none is in an oxide. In our tests on three metals, Vzz was 0.4 to 1.6 times the measured one.", "Spin–orbit coupling is left out, which can move the gradients at and beside Gd. In our tests it moved some heavy elements' by next to nothing, and Bi's in Bi₂Se₃ by over half.", "The gradients are those of the magnetic state, whose order, uneven filling of the orbitals or slight distortion can give a site a gradient or an asymmetry that the structure's symmetry forbids.", "Where the asymmetry is near 1, the signs and Vzz's axis say little.", "The remaining notes are on the crystal's structure and ground state.", "r²SCAN can choose the wrong magnetic order, or give one to a crystal that really has none."], "caution": "The crystal's structure or ground state is in some doubt; see the notes after the results.", "values": {"sites": {"Gd": {"isomer_shift_mm_per_s": 0.51, "quadrupole_coupling_mm_per_s": -2.87, "Vzz_1e21_V_per_m2": -6.53, "asymmetry": 0.84, "Vzz_axis": "at 89° to its shortest bond (to O)"}}}, "structure": {"cell": {"a": 11.949, "b": 5.494, "c": 5.493}, "sites": [["Gd", "8d", 0.3487, 0, 0], ["Cu", "4a", 0, 0, 0], ["O", "8e", 0.25, 0.2428, 0.25], ["O", "8f", 0, 0.2193, 0.7198]], "relaxed_in": "r²SCAN", "starting_structure": "a calculated one from the Open Quantum Materials Database"}, "ground_state": {"method": "r²SCAN", "program": "dft", "energy_above_hull_meV_per_atom": 0, "magnetic_order": "antiferromagnetic"}, "notes_on_the_results": {"notes": ["No hyperfine field is given, since in our tests at Eu and Gd its contact part was 3 to 8 times the whole measured field.", "The remaining notes are on the crystal's structure and ground state.", "Without a U, the gap in r²SCAN of a compound with moments on an open d shell can be several times too narrow."]}, "run_times": {"this_property": ["r²SCAN single point with electric field gradients (14 atoms, 200 k-points, spin-polarised): 68 s on 16 vCPUs (AMD EPYC)."]}}